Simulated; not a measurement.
{"formula": "Mn5Fe3", "space_group": "Cmmm", "property": "magnetic moments under pressure", "method": {"name": "r²SCAN, from cells of slightly less and more volume with the shape and atoms relaxed, at 0 K", "program": "dft", "known_error": "In our tests of r²SCAN on three strongly magnetic metals, the net moment's fall with pressure was within 12% of the measured one in two of them, but three times too small in YFe₂, and in 29 crystals whose d ln m/d ln V was 1 or more, another meta-GGA found no magnetic order in half, and typically differed by a factor of two in the rest."}, "notes": ["r²SCAN can give V, Cr or Mn moments that are too large, or that the real metal lacks, and may then make it far too soft. In one test, on ten metals in which a third or more of the atoms were of those elements and had at least 1 μB, three bulk moduli were 24 to 43% below the measured ones, and the rest within 18%.", "The remaining notes are on the crystal's structure and ground state.", "r²SCAN puts the magnetic metals Cr, Fe and Co too low in energy beside many of their compounds, so one that has been made can seem unstable, most of all where that element is among its competing phases.", "r²SCAN can give a metal moments that are too large, or that the real one lacks, and can choose the wrong order.", "r²SCAN's large moments on Mn made several metals' volumes over 5% too large in our tests."], "values": {"log_moment_slope_with_log_volume": 0.76, "hydrostatic_bulk_modulus_GPa": 119}, "structure": {"cell": {"a": 7.511, "b": 7.818, "c": 3.449}, "sites": [["Mn", "2a", 0, 0, 0], ["Mn", "4e", 0.25, 0.25, 0], ["Mn", "4j", 0, 0.2441, 0.5], ["Fe", "2b", 0.5, 0, 0], ["Fe", "4h", 0.2629, 0, 0.5]], "relaxed_in": "r²SCAN", "starting_structure": "a calculated one from the Alexandria database"}, "ground_state": {"method": "r²SCAN", "program": "dft", "energy_above_hull_meV_per_atom": 71, "magnetic_order": "ferrimagnetic"}, "notes_on_the_results": {"notes": ["With 2% less and more volume (steps of 0.02 in ln V), and the shape and atoms relaxed, in the same magnetic order, the pressure changes by +2.49 and −2.26 GPa, which is a bulk modulus of 119 GPa. Each 1% of volume changes a by 0.23%, b by 0.26% and c by 0.51%.", "The integral of the spin density's size, which is 3.16 μB per atom, changes by −1.54% when squeezed and by +1.51% when stretched, so d ln m/d ln V is 0.76. The net moment changes by −0.037 and +0.043 μB per formula unit."]}, "run_times": {"this_property": ["r²SCAN relaxation in a fixed cell, 8 runs (8 atoms, 900 k-points, spin-polarised): from 17 s (1 step) to 32 s (3 steps) on 16 vCPUs (AMD EPYC), summing to 3.1 min."]}}